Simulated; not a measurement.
{"formula": "V2WCr", "space_group": "F-43m", "property": "relaxed structure and formation energy", "method": {"name": "r²SCAN", "program": "dft", "known_error": "On alloys and other crystals with few anions or none in our tests, it missed measured formation enthalpies by 0.05 eV per atom and volumes by 1.5% on average. Its competing phases and elements may have used any of our builds. Put on one zero, their energies agreed within 0.13 meV per atom in nine of ten, but about one magnetic run in fifty ended in another state."}, "notes": ["A learned potential took the relaxation's first steps, and DFT finished it. No distortion of lower symmetry was looked for, except any that an order of spins or orbitals brings, so the crystal may be unstable against one.", "The values with spin–orbit coupling rest on a further run, with no atom moved. All the others leave it out.", "The hull is built from a list of measured and predicted phases of these elements, in the same method. Most of those were relaxed by a learned potential and then loosely by DFT, which in a few left the potential's cell as it was.", "In our tests the cohesive energies of 22 transition metals missed by 0.4 eV per atom on average, and a compound carries its elements' errors in proportion.", "The states at the Fermi level are averaged over about 0.1 eV.", "A label such as V1 counts that element's sites, in the structure's order.", "The formation energy is relative to bcc V, bcc W and antiferromagnetic bcc Cr.", "r²SCAN puts the magnetic metals Cr, Fe and Co too low in energy beside many of their compounds, so one that has been made can seem unstable, most of all where that element is among its competing phases. In our tests, the formation energies of CoSb, Co₂P, Zr₂Co, HfCo₂, FeGe, FeSi and Cr₃Si lay about 0.1 to 0.2 eV per atom above measured ones, but those of Pt's alloys with Cr or Fe (CrPt₃, FePt, FePt₃ and Fe₃Pt) lay about as far below.", "This is the lowest state found from 15 collinear starts."], "structure": {"cell": {"a": 5.979}, "sites": [["V", "4a", 0, 0, 0], ["V", "4c", 0.25, 0.25, 0.25], ["W", "4b", 0.5, 0.5, 0.5], ["Cr", "4d", 0.75, 0.75, 0.75]], "relaxed_in": "r²SCAN", "before_relaxation": {"source": "a calculated one from the Open Quantum Materials Database", "space_group": "F-43m", "cell": {"a": 5.989}, "sites": [["V", "4a", 0, 0, 0], ["V", "4c", 0.25, 0.25, 0.25], ["W", "4b", 0.5, 0.5, 0.5], ["Cr", "4d", 0.75, 0.75, 0.75]]}}, "values": {"formation_energy_eV_per_atom": 0.013, "energy_above_hull_meV_per_atom": 58, "cohesive_energy_eV_per_atom": 5.19, "band_gap_eV": 0.0, "states_at_fermi_level_per_eV_per_atom": 0.97, "unenhanced_sommerfeld_coefficient_mJ_per_K2_per_mol_of_atoms": 2.3, "density_g_per_cm3": 10.5, "volume_Å3_per_atom": 13.36, "magnetic_order": "none", "formation_energy_with_spin_orbit_eV_per_atom": 0.02, "band_gap_with_spin_orbit_eV": 0.0, "states_at_fermi_level_with_spin_orbit_per_eV_per_atom": 0.99, "dimensions_of_bonding": 3, "is_polar": false, "nearest_neighbours_Å": {"V–Cr": 2.59, "V–V": 2.59, "V–W": 2.59}, "neighbours": {"V1": "4 V at 2.59 Å, 4 Cr at 2.59 Å and 6 W at 2.99 Å", "V2": "4 V at 2.59 Å, 4 W at 2.59 Å and 6 Cr at 2.99 Å", "W": "10 V (4 at 2.59 and 6 at 2.99 Å) and 4 Cr at 2.59 Å", "Cr": "10 V (4 at 2.59 and 6 at 2.99 Å) and 4 W at 2.59 Å"}, "lowest_mixture_of_other_formulas": [{"formula": "V2W", "space_group": "P-3m1", "share_of_atoms": 0.75, "formation_energy_eV_per_atom": -0.06, "structure_is_from": "Alexandria"}, {"formula": "Cr", "share_of_atoms": 0.25}], "energy_above_that_mixture_meV_per_atom": 58}, "notes_on_the_results": {"notes": ["Another structure of this formula, one built by analogy with a form of V₂WMo, in space group Fm-3m, lies 6 meV per atom above the crystal."]}, "run_times": {"relaxation_and_ground_state": ["The learned potential PET-OMat, first guess at the structure, which DFT may not use (4 atoms): 7 s on 4 vCPUs (Intel Xeon).", "r²SCAN single point, 23 runs: from 5 s (4 atoms, 9×9×9 k-mesh, light settings) to 46 s (8 atoms, 256 k-points, spin-polarised, light settings) on 4 vCPUs (Intel Xeon), summing to 6.7 min.", "r²SCAN relaxation, 2 runs (4 atoms, 4 steps): 7 s (9×9×9 k-mesh) and 15 s (16×16×16 k-mesh) on 4 vCPUs (Intel Xeon).", "r²SCAN relaxation, 10 runs (spin-polarised): from 9 s (4 atoms, 16×16×16 k-mesh, 4 steps) to 36 s (8 atoms, 338 k-points, 10 steps) on 16 vCPUs, summing to 3.2 min.", "r²SCAN single point, 2 runs (spin-polarised, light settings): 21 s (4 atoms, 8×8×8 k-mesh) and 1.8 min (8 atoms, 256 k-points) on 4 vCPUs (Intel Xeon).", "r²SCAN single point with band energies (4 atoms, 9×9×9 k-mesh, bands at 145 k-points): 9 s on 4 vCPUs (Intel Xeon).", "r²SCAN single point with density of states (4 atoms, 14×14×14 k-mesh): 11 s on 4 vCPUs (Intel Xeon).", "r²SCAN+SOC single point with density of states (4 atoms, 14×14×14 k-mesh): 8 s on 16 vCPUs (Intel Xeon).", "Together these used 93 vCPU-minutes."]}}